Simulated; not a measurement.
{"formula": "LaFeO3", "space_group": "Imma", "property": "relaxed structure and ground state", "method": {"name": "LDA", "program": "dft", "in_general": "The crystal is relaxed with density functional theory in a plane-wave PAW code, using LDA, the local density approximation, with spin. DFT starts from a learned potential's guess (PET-MAD or PET-OMat) where that lies near the starting structure, and from the starting structure too where the guess goes far. A few collinear magnetic orders are tried wherever a moment survives, and the relaxation keeps the starting symmetry unless such an order lowers it. All this is at 0 K, for perfectly ordered crystals, without zero-point energy, spin–orbit coupling, a Hubbard U or long-range dispersion forces.", "caveats": ["The ground state's runs didn't search the filling of the open d or f shell, so a state of lower energy, perhaps with a gap, may have been missed.", "Its PAW files were made for PBE, and in tests two programs' LDA formation energies typically differed by 0.01 eV per atom, and by 0.02 in oxides."]}, "values": {"volume_Å3_per_atom": 10.72, "density_g_per_cm3": 7.52, "formation_energy_eV_per_atom": -2.717, "band_gap_eV": 0.0, "magnetic_order": "ferromagnetic", "net_spin_moment_μB_per_formula_unit": 2.6, "largest_atomic_spin_moment_μB": 2.12}, "structure": {"cell": {"a": 5.316, "b": 7.506, "c": 5.371}, "sites": [["La", "4e", 0, 0.25, 0.4988], ["Fe", "4a", 0, 0, 0], ["O", "4e", 0, 0.25, 0.9541], ["O", "8g", 0.25, 0.0236, 0.25]], "relaxed_in": "LDA", "starting_structure": "a measured one from the Crystallography Open Database", "before_relaxation": {"space_group": "Pnma", "cell": {"a": 5.565, "b": 7.852, "c": 5.555}, "sites": [["La", "4c", 0.0289, 0.25, 0.4933], ["Fe", "4a", 0, 0, 0], ["O", "4c", 0.486, 0.25, 0.5741], ["O", "8d", 0.2173, 0.5394, 0.7182]]}}, "measured": ["Measured at 1270 K, in space group R-3c: a = 5.629 Å and c = 13.683 Å (Dixon et al., Journal of Solid State Chemistry, 2015; COD 1561808). That crystal was hot, and may have another form when cold. The relaxed one has no thermal expansion. The relaxed volume is 14.4% smaller. The relaxed crystal is less symmetric than the measured one: its cell's shape differs by strains of up to 0.7%, and its atoms are displaced by up to 0.23 Å.", "The calculation began from the structure of COD 1561805 (Dixon et al., Journal of Solid State Chemistry, 2015, doi:10.1016/j.jssc.2015.07.019)."], "notes_on_the_results": {"notes": ["Relaxed LaFeO₃: space group Imma, 10 atoms in the primitive cell, 10.72 Å³ per atom, 7.52 g/cm³", "The crystal began in space group Pnma with 20 atoms in the primitive cell, and ended within 0.03 Å of this higher symmetry.", "Neighbours: La has 12 O at 2.45 to 2.93 Å [LaO₁₂ cuboctahedron]. Fe has 6 O (2 at 1.89 and 4 at 1.90 Å) [FeO₆ octahedron]. O1 has 2 Fe at 1.89 Å (165° apart) and 4 La (1 at 2.45, 2 at 2.67 and 1 at 2.93 Å). O2 has 2 Fe at 1.90 Å (169° apart) and 4 La (2 at 2.54 and 2 at 2.79 Å). The shortest La–Fe distance is 3.25 Å, La–La 3.75 Å and Fe–Fe 3.75 Å.", "Formation energy: −2.717 eV per atom, from double hcp La (space group P6_3/mmc), hcp Fe (space group P6_3/mmc; LDA puts this form 160 meV per atom lower than bcc Fe) and O₂ molecules.", "Magnetism: ferromagnetic, with a net moment of 2.60 μB per formula unit (μ₀M = 0.565 T). The pairs that O bridges at over 140° are Fe–O–Fe at 3.75 Å (165°) and 3.78 Å (169°). The moments within atomic spheres, whose radii are about 0.4 of each atom's shortest bond and so grow with it, are Fe 2.12, O1 0.08, O2 0.08 μB.", "This is the lowest state found from 22 collinear starts. On the structure relaxed from parallel spins, rougher runs with fewer k-points give the states these energies in meV per Fe, by the share of Fe–Fe pairs that are opposed: parallel, 0; half at 3.76 Å, none at 3.77 Å and 2/5 at 5.32 Å, +55; all at 3.76 Å, none at 3.77 Å and 4/5 at 5.32 Å, +99; none at 3.76 Å, half at 3.77 Å and 2/5 at 5.32 Å, +109. With each relaxed and with the full k-points, the best other state of short period lies 84 meV per Fe higher. An order that turns over less often, as with two layers up and two down, or unevenly, as with one spin in four, lies closer to parallel spins, at +37 meV per Fe with the full k-points, but isn't counted as the best other state. The list leaves out further states, from +110 up.", "Band gap (LDA): none, so it is a metal. The density of states at the Fermi level, averaged over about 0.1 eV, is 0.53 per eV per atom. Its spin polarisation is 68%, in favour of the minority spin."]}, "run_times": {"this_calculation": ["LDA single point, 14 runs (20 atoms): from 11 s (36 k-points, spin-polarised) to 36 s (96 k-points, spin-polarised, light settings) on 4 vCPUs, summing to 4.8 min.", "LDA single point, 15 runs (spin-polarised): from 8 s (40 atoms, 48 k-points, light settings) to 43 s (40 atoms, 200 k-points) on 16 vCPUs, summing to 4.8 min.", "LDA relaxation, 9 runs (spin-polarised): from 22 s (20 atoms, 420 k-points, 4 steps) to 1.8 min (40 atoms, 96 k-points, 12 steps) on 16 vCPUs, summing to 8.6 min.", "LDA single point (20 atoms, 96 k-points, spin-polarised, light settings): 3.2 min on 16 vCPUs (Intel Xeon).", "LDA single point with band energies (10 atoms, 10×10×10 k-mesh, bands at 322 k-points, spin-polarised): 41 s on 16 vCPUs (AMD EPYC).", "Together these used 4.9 vCPU-hours."]}}